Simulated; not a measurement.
{"series": "Core levels of the products of the adsorption of compounds of Mo on bare NiSi(010), in the setting Pnma, whose b is the shortest axis", "what_changes": "the ligands", "about": "These values are gathered from the members' own records, and the series may have further members that aren't given here. A pair of members is compared in the methods that have both. The methods disagree on it if two put it in opposite orders, each by more than any stated margin, and it's otherwise too close to tell if one is within that margin. Signs are counted likewise. A percentage is null where the mean size is within the margin. Agreement between methods doesn't show that they're right.", "quantities": [{"quantity": "Mo 3d5/2 binding energy from the Fermi level, in eV", "methods_and_checks": ["Plane-wave PAW DFT in VASP 6.6.1, as the difference of total energies with and without a core hole, corrected on a surface for the hole's periodic images. Each functional takes the same structure, which r²SCAN+rVV10 in our DFT code relaxed, mostly from a learned potential's proposal. Each element's binding energies are tied to one measured line, so the functionals' agreement on their size shows little, and it's their changes between members that test them. The runs have a frozen core, and on our test molecules r²SCAN's 2p shifts of Al, Si, P and S were on average 6 to 7% larger than all-electron PySCF's, by up to 0.6 eV, and some metals' were off by as large a share or more. A small shift whose initial- and final-state parts nearly cancel can be off by a larger one. A member with unlike atoms of an element gives the sort that its note names. Unless the quantity names an element, that atom can be of another element from one member to the next, as the one that binds comes first. Outside metals each face has its own zero, its vacuum level, so a change of binding energy between faces includes that of their potentials, and spectra wouldn't show it as it stands. Members can differ in their site and coverage, and their own records have the known errors."], "members": [{"member": "MoOCl4", "note": "3d5/2 of Mo in Cl3MoO, bonded to O and 3 Cl, and to Si of the surface; its sort is unchecked against measurements", "r²SCAN": 228.57, "RPBE": 228.48, "PBEsol": 228.47}, {"member": "MoCl5", "note": "3d5/2 of Mo in Cl4Mo, bonded to 4 Cl, and to Si of the surface; its own record has a doubt; its sort is unchecked against measurements", "r²SCAN": 228.05, "RPBE": 227.89, "PBEsol": 227.83}, {"member": "MoF6", "note": "3d5/2 of Mo in F5Mo, bonded to 5 F, and to Si and Ni of the surface; its sort is unchecked against measurements", "r²SCAN": 229.31, "RPBE": 229.22, "PBEsol": 229.25}, {"member": "Mo(CO)6", "note": "", "r²SCAN": 228.12, "RPBE": 228.12, "PBEsol": 228.06}], "agreement": {"margin": 0.1, "all methods": {"on_each_member's_sign": {"agree": 4, "disagree": 0}, "on_each_pair's_order": {"agree": 5, "disagree": 0, "too_close_to_tell": 1}}, "RPBE against r²SCAN": {"on_each_member's_sign": {"agree": 4, "disagree": 0}, "on_each_pair's_order": {"agree": 5, "disagree": 0, "too_close_to_tell": 1}, "mean_difference": -0.085, "mean_absolute_difference_as_percent_of_the_mean_size": 0.0, "mean_absolute_difference_in_changes_between_members_as_percent_of_their_mean_size": 11.3}, "PBEsol against r²SCAN": {"on_each_member's_sign": {"agree": 4, "disagree": 0}, "on_each_pair's_order": {"agree": 5, "disagree": 0, "too_close_to_tell": 1}, "mean_difference": -0.11, "mean_absolute_difference_as_percent_of_the_mean_size": 0.0, "mean_absolute_difference_in_changes_between_members_as_percent_of_their_mean_size": 12.3}}}, {"quantity": "shift of the named atom's line from the free molecule's, in eV", "methods_and_checks": ["Plane-wave PAW DFT in VASP 6.6.1, as the difference of total energies with and without a core hole, corrected on a surface for the hole's periodic images. Each functional takes the same structure, which r²SCAN+rVV10 in our DFT code relaxed, mostly from a learned potential's proposal. Each element's binding energies are tied to one measured line, so the functionals' agreement on their size shows little, and it's their changes between members that test them. The runs have a frozen core, and on our test molecules r²SCAN's 2p shifts of Al, Si, P and S were on average 6 to 7% larger than all-electron PySCF's, by up to 0.6 eV, and some metals' were off by as large a share or more. A small shift whose initial- and final-state parts nearly cancel can be off by a larger one. A member with unlike atoms of an element gives the sort that its note names. Unless the quantity names an element, that atom can be of another element from one member to the next, as the one that binds comes first. Outside metals each face has its own zero, its vacuum level, so a change of binding energy between faces includes that of their potentials, and spectra wouldn't show it as it stands. Members can differ in their site and coverage, and their own records have the known errors."], "members": [{"member": "MoOCl4", "note": "3d5/2 of Mo in Cl3MoO, bonded to O and 3 Cl, and to Si of the surface; counted from free MoOCl4's Mo bonded to O and 4 Cl; its sort is unchecked against measurements", "r²SCAN": -6.79, "RPBE": -6.54, "PBEsol": -6.34}, {"member": "MoF6", "note": "3d5/2 of Mo in F5Mo, bonded to 5 F, and to Si and Ni of the surface; counted from free MoF6's Mo bonded to 6 F; its sort is unchecked against measurements", "r²SCAN": -9.65, "RPBE": -9.17, "PBEsol": -8.93}, {"member": "Mo(CO)6", "note": "", "r²SCAN": -2.01, "RPBE": -2.05, "PBEsol": -2.0}], "agreement": {"margin": 0.1, "all methods": {"on_each_member's_sign": {"agree": 3, "disagree": 0}, "on_each_pair's_order": {"agree": 3, "disagree": 0}}, "RPBE against r²SCAN": {"on_each_member's_sign": {"agree": 3, "disagree": 0}, "on_each_pair's_order": {"agree": 3, "disagree": 0}, "mean_difference": 0.23, "mean_absolute_difference_as_percent_of_the_mean_size": 4.2, "mean_absolute_difference_in_changes_between_members_as_percent_of_their_mean_size": 6.8}, "PBEsol against r²SCAN": {"on_each_member's_sign": {"agree": 3, "disagree": 0}, "on_each_pair's_order": {"agree": 3, "disagree": 0}, "mean_difference": 0.393, "mean_absolute_difference_as_percent_of_the_mean_size": 6.4, "mean_absolute_difference_in_changes_between_members_as_percent_of_their_mean_size": 9.3}}}, {"quantity": "Cl 2p3/2 binding energy from the Fermi level, in eV", "methods_and_checks": ["Plane-wave PAW DFT in VASP 6.6.1, as the difference of total energies with and without a core hole, corrected on a surface for the hole's periodic images. Each functional takes the same structure, which r²SCAN+rVV10 in our DFT code relaxed, mostly from a learned potential's proposal. Each element's binding energies are tied to one measured line, so the functionals' agreement on their size shows little, and it's their changes between members that test them. The runs have a frozen core, and on our test molecules r²SCAN's 2p shifts of Al, Si, P and S were on average 6 to 7% larger than all-electron PySCF's, by up to 0.6 eV, and some metals' were off by as large a share or more. A small shift whose initial- and final-state parts nearly cancel can be off by a larger one. A member with unlike atoms of an element gives the sort that its note names. Unless the quantity names an element, that atom can be of another element from one member to the next, as the one that binds comes first. Outside metals each face has its own zero, its vacuum level, so a change of binding energy between faces includes that of their potentials, and spectra wouldn't show it as it stands. Members can differ in their site and coverage, and their own records have the known errors."], "members": [{"member": "MoOCl4", "note": "2p3/2 of Cl, bonded to Si of the surface; its sort is unchecked against measurements", "r²SCAN": 198.38, "RPBE": 198.41, "PBEsol": 198.44}, {"member": "MoCl5", "note": "2p3/2 of Cl in Cl4Mo, bonded to Mo, and to Si of the surface; its sort is unchecked against measurements", "r²SCAN": 199.03, "RPBE": 198.99, "PBEsol": 199.03}], "agreement": {"margin": 0.1, "all methods": {"on_each_member's_sign": {"agree": 2, "disagree": 0}, "on_each_pair's_order": {"agree": 1, "disagree": 0}}, "RPBE against r²SCAN": {"on_each_member's_sign": {"agree": 2, "disagree": 0}, "on_each_pair's_order": {"agree": 1, "disagree": 0}, "mean_difference": -0.005, "mean_absolute_difference_as_percent_of_the_mean_size": 0.0, "mean_absolute_difference_in_changes_between_members_as_percent_of_their_mean_size": 10.8}, "PBEsol against r²SCAN": {"on_each_member's_sign": {"agree": 2, "disagree": 0}, "on_each_pair's_order": {"agree": 1, "disagree": 0}, "mean_difference": 0.03, "mean_absolute_difference_as_percent_of_the_mean_size": 0.0, "mean_absolute_difference_in_changes_between_members_as_percent_of_their_mean_size": 9.2}}}, {"quantity": "O 1s binding energy from the Fermi level, in eV", "methods_and_checks": ["Plane-wave PAW DFT in VASP 6.6.1, as the difference of total energies with and without a core hole, corrected on a surface for the hole's periodic images. Each functional takes the same structure, which r²SCAN+rVV10 in our DFT code relaxed, mostly from a learned potential's proposal. Each element's binding energies are tied to one measured line, so the functionals' agreement on their size shows little, and it's their changes between members that test them. The runs have a frozen core, and on our test molecules r²SCAN's 2p shifts of Al, Si, P and S were on average 6 to 7% larger than all-electron PySCF's, by up to 0.6 eV, and some metals' were off by as large a share or more. A small shift whose initial- and final-state parts nearly cancel can be off by a larger one. A member with unlike atoms of an element gives the sort that its note names. Unless the quantity names an element, that atom can be of another element from one member to the next, as the one that binds comes first. Outside metals each face has its own zero, its vacuum level, so a change of binding energy between faces includes that of their potentials, and spectra wouldn't show it as it stands. Members can differ in their site and coverage, and their own records have the known errors."], "members": [{"member": "MoOCl4", "note": "1s of O in Cl3MoO, bonded to Mo, and to Si of the surface; its sort is unchecked against measurements", "r²SCAN": 530.4, "RPBE": 530.39, "PBEsol": 530.56}, {"member": "Mo(CO)6", "note": "", "r²SCAN": 532.79, "RPBE": 532.71, "PBEsol": 532.8}], "agreement": {"margin": 0.1, "all methods": {"on_each_member's_sign": {"agree": 2, "disagree": 0}, "on_each_pair's_order": {"agree": 1, "disagree": 0}}, "RPBE against r²SCAN": {"on_each_member's_sign": {"agree": 2, "disagree": 0}, "on_each_pair's_order": {"agree": 1, "disagree": 0}, "mean_difference": -0.045, "mean_absolute_difference_as_percent_of_the_mean_size": 0.0, "mean_absolute_difference_in_changes_between_members_as_percent_of_their_mean_size": 2.9}, "PBEsol against r²SCAN": {"on_each_member's_sign": {"agree": 2, "disagree": 0}, "on_each_pair's_order": {"agree": 1, "disagree": 0}, "mean_difference": 0.085, "mean_absolute_difference_as_percent_of_the_mean_size": 0.0, "mean_absolute_difference_in_changes_between_members_as_percent_of_their_mean_size": 6.3}}}, {"quantity": "shift from the substrate's own line, of a surface atom that the species has changed, in eV", "methods_and_checks": ["Plane-wave PAW DFT in VASP 6.6.1, as the difference of total energies with and without a core hole, corrected on a surface for the hole's periodic images. Each functional takes the same structure, which r²SCAN+rVV10 in our DFT code relaxed, mostly from a learned potential's proposal. Each element's binding energies are tied to one measured line, so the functionals' agreement on their size shows little, and it's their changes between members that test them. The runs have a frozen core, and on our test molecules r²SCAN's 2p shifts of Al, Si, P and S were on average 6 to 7% larger than all-electron PySCF's, by up to 0.6 eV, and some metals' were off by as large a share or more. A small shift whose initial- and final-state parts nearly cancel can be off by a larger one. A member with unlike atoms of an element gives the sort that its note names. Unless the quantity names an element, that atom can be of another element from one member to the next, as the one that binds comes first. Outside metals each face has its own zero, its vacuum level, so a change of binding energy between faces includes that of their potentials, and spectra wouldn't show it as it stands. Members can differ in their site and coverage, and their own records have the known errors."], "members": [{"member": "MoOCl4", "note": "2p3/2 of surface Ni bonded to 4 Si, and to Cl of the species; its sort is unchecked against measurements", "r²SCAN": -0.91, "RPBE": -0.88, "PBEsol": -0.86}, {"member": "MoCl5", "note": "2p3/2 of surface Ni bonded to 4 Si, and to Cl of the species; its sort is unchecked against measurements", "r²SCAN": -0.94, "RPBE": -0.92, "PBEsol": -0.91}, {"member": "MoF6", "note": "2p3/2 of surface Si bonded to 4 Ni and Si, and to F of the species; its sort is unchecked against measurements", "r²SCAN": 0.54, "RPBE": 0.49, "PBEsol": 0.49}, {"member": "Mo(CO)6", "note": "2p3/2 of surface Ni bonded to 5 Si, and to C of the species; its sort is unchecked against measurements", "r²SCAN": -0.26, "RPBE": -0.22, "PBEsol": -0.2}], "agreement": {"margin": 0.1, "all methods": {"on_each_member's_sign": {"agree": 4, "disagree": 0}, "on_each_pair's_order": {"agree": 5, "disagree": 0, "too_close_to_tell": 1}}, "RPBE against r²SCAN": {"on_each_member's_sign": {"agree": 4, "disagree": 0}, "on_each_pair's_order": {"agree": 5, "disagree": 0, "too_close_to_tell": 1}, "mean_difference": 0.01, "mean_absolute_difference_as_percent_of_the_mean_size": 5.3, "mean_absolute_difference_in_changes_between_members_as_percent_of_their_mean_size": 5.5}, "PBEsol against r²SCAN": {"on_each_member's_sign": {"agree": 4, "disagree": 0}, "on_each_pair's_order": {"agree": 5, "disagree": 0, "too_close_to_tell": 1}, "mean_difference": 0.0225, "mean_absolute_difference_as_percent_of_the_mean_size": 7.2, "mean_absolute_difference_in_changes_between_members_as_percent_of_their_mean_size": 6.9}}}]}